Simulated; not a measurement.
{"formula": "Sb2Se3", "space_group": "Pnma", "property": "point defect", "of": {"defect": "F on Se's site", "site": ["Se", "4c", 0.3721, 0.25, 0.5542]}, "method": {"name": "DD-RSH-CAM supercell at one k-point, with the atoms relaxed from where r²SCAN+rVV10 left them after a search in PBEsol, and corrected for its size, with r²SCAN+rVV10's changes of energy in a larger supercell of 120 atoms", "program": "VASP 6.6.1, with our DFT code for the band gap and the permittivities, and pydefect 0.10.1 for the correction", "known_error": "Seventeen donors' levels were 0.19 eV from measured ones on average, but the six deeper than 0.1 eV were 0.4 off and the worst 1.7; those tests had no larger supercell and no relaxation in the hybrid."}, "notes": ["Only the nearest neighbours are listed, so longer bonds may be left out. An element's sites are numbered in the order in which the structure lists them.", "The remaining notes are on the crystal's structure and ground state.", "Without spin–orbit coupling, a narrow gap in r²SCAN+rVV10 of a compound of Sb, Te, Hg or Tl can be too wide as well as too narrow."], "values": {"host_band_gap_eV": 1.38}, "structure": {"cell": {"a": 12.011, "b": 3.989, "c": 11.603}, "sites": [["Sb", "4c", 0.0302, 0.25, 0.1709], ["Sb", "4c", 0.3552, 0.25, 0.9615], ["Se", "4c", 0.0531, 0.25, 0.6287], ["Se", "4c", 0.2104, 0.25, 0.306], ["Se", "4c", 0.3721, 0.25, 0.5542]], "relaxed_in": "r²SCAN+rVV10", "starting_structure": "a measured one from the Crystallography Open Database"}, "ground_state": {"method": "r²SCAN+rVV10", "program": "our DFT code", "energy_above_hull_meV_per_atom": 0, "magnetic_order": "none"}, "notes_on_the_results": {"notes": ["Charges from +1 to −1 were calculated, in a supercell of 60 atoms whose images lie 11.6 Å apart. There, at one mean-value k-point, away from Γ, VASP relaxed 30 defect structures with PBEsol, and then, with r²SCAN+rVV10, the best at each charge that the defect held. A relaxation stops, often at its first step in the second functional, once it is predicted to gain under 4 meV more in the first or 8 meV in the second, and that gain is counted. One that runs out of steps may have up to 50 meV left. The size correction (after Kumagai and Oba) uses a static permittivity of 13 to 111 by axis. Each of three sites of Se had its own search through the charges. The numbers here are for the site Se3, on which the defect costs least in r²SCAN+rVV10, to within 0.05 eV, at a charge of −1.", "VASP then relaxed the perfect cell and three of the defect's structures in DD-RSH-CAM, on the same lattice but without dispersion forces. The perfect cell's atoms moved by up to 0.07 Å, which gained 0.54 eV, and the defect's structures were given the same moves beforehand. The valence-band top is the perfect cell's highest level, moved by r²SCAN's step from its k-point to the true top. The gap of 1.38 eV is DD-RSH-CAM's by our DFT code on r²SCAN's structure, plus the 0.04 eV by which relaxing widened it at the cell's k-point. These values leave out spin–orbit coupling, which narrows the ground state's gap by 0.08 eV. DD-RSH-CAM's share of exact exchange falls from 100% at short range to 7% at long range, which is the inverse of the crystal's electronic permittivity, and is half way between at 0.4 Å.", "With r²SCAN+rVV10, VASP also relaxed the states that are stable or nearly so in a larger supercell, of 120 atoms whose images lie 16.7 Å apart, and corrected them likewise. That changed their energies by −0.15 eV at +1, −0.03 eV at 0 and −0.01 eV at −1. DD-RSH-CAM wasn't run in that cell, and its energies at those charges are given the same changes.", "As the Fermi level rises through the gap, the defect's charge goes from +1 to −1. (+1/−1) lies 1.23 eV above the valence-band top and 0.15 eV below the conduction-band bottom. It takes more than one electron at once (negative U), and there the charge 0 lies 0.15 eV higher by a hydrogen-like estimate.", "Counting from the valence-band top, the study from r²SCAN+rVV10's energies, in HSE06's gap of 1.4 eV, has (+1/−1) at 1.01 eV. That puts (+1/−1) 0.39 eV below HSE06's conduction-band bottom.", "At a charge of +1, it has 1 Sb at 1.93 Å, where Se had 2 Sb at 2.64 Å (of which 1 Sb is now 3.37 Å away), and lies 0.7 Å off the site. At a charge of −1, it has 1 Sb at 1.95 Å, where Se had 2 Sb at 2.64 Å (of which 1 Sb is now 3.69 Å away), and lies 1.1 Å off the site, and one Sb atom has moved 0.8 Å towards the defect's site.", "The defect's own relaxation in DD-RSH-CAM gained 0.40 eV at +1, 0.03 eV at 0 and 0.07 eV at −1.", "The levels on the other sites are only for information, and are from r²SCAN+rVV10's energies in the first supercell, counted from HSE06's valence-band top. On Se2 it costs 0.18 eV less in mid-gap, and has (+1/−1) at 1.14 eV. On Se1 it costs 0.18 eV less in mid-gap, and has (+1/−1) at 1.10 eV."]}, "run_times": {"this_property": ["Our DFT code, r²SCAN DFPT permittivity and Born charges with their ground state (20 atoms, 40 k-points, 240-point k-mesh for the density and further k-points of its own for the field's response): 6.2 min on 16 vCPUs (AMD EPYC).", "Our DFT code, RPA@r²SCAN dielectric matrix at one q-point with its ground state (20 atoms, 2 k-points, 2,319 empty bands, 100 eV screening cutoff): 1.7 min on 16 vCPUs (AMD EPYC).", "Our DFT code, DD-RSH-CAM single point (20 atoms, 32 k-points): 3.4 min on 32 vCPUs (AMD EPYC).", "Our DFT code, DD-RSH-CAM's screened stand-in single point with band energies (20 atoms, 32 k-points, bands at 4 k-points): 4.3 min on 32 vCPUs (AMD EPYC).", "Our DFT code, r²SCAN single point (20 atoms, 20 k-points): 16 s on 4 vCPUs (AMD EPYC).", "Our DFT code, r²SCAN single point (20 atoms, 84 k-points): 13 s on 16 vCPUs (AMD EPYC).", "Our DFT code, r²SCAN single point with band energies, 3 runs (20 atoms, 20 k-points): from 10 s (bands at 41 k-points) to 18 s (bands at 59 k-points) on 16 vCPUs (AMD EPYC), summing to 44 s.", "Our DFT code, r²SCAN single point with band energies (20 atoms, 32 k-points, bands at 4 k-points): 24 s on 4 vCPUs (AMD EPYC).", "Our DFT code, HSE06 single point with band energies (20 atoms, 32 k-points, bands at 4 k-points): 4.3 min on 32 vCPUs (AMD EPYC).", "Our DFT code, r²SCAN DFPT Γ-point phonons, permittivity and Born charges with their ground state (20 atoms, 40 k-points, 240-point k-mesh for the density and further k-points of its own for the field's response): 8.1 min on 16 vCPUs (AMD EPYC).", "Our DFT code, r²SCAN DFPT Γ-point phonons with their ground state (20 atoms, 162 k-points): 3.9 min on 16 vCPUs (AMD EPYC).", "pydefect, finite-size charge corrections, 31 runs: 2 to 4 s each on 4 vCPUs, summing to 88 s.", "Its runs, timed or not, include those on the perfect crystal, and the semilocal search for the defect's structures."]}}